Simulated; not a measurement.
{"formula": "Ti4CoN2", "space_group": "Cmcm", "property": "Bader charges", "method": {"name": "r²SCAN, with Bader's analysis of the density", "program": "our DFT code", "known_error": "In our tests on over 100 crystals, our DFT code's and VASP's mean charges of an element differed by 0.01 e in the median, and by about 0.3 e at most, in perchlorates, where our DFT code's match a calculation with all the electrons."}, "notes": ["Sites are numbered by element in the order of the structure's list, and are given only where an element's atoms differ by 0.05 e or more.", "A Bader charge is not an oxidation state: in a salt it's usually smaller, and in an alloy it also counts how the atoms share the space.", "Our own script averages the atoms' charges, and gives any maximum of the density on a bond between two like atoms of a non-metal or metalloid to those atoms.", "Electrons between the atoms, as in an electride, count as an atom's unless the density has a maximum there.", "The remaining notes are on the crystal's structure and ground state.", "r²SCAN can give a metal moments that are too large, or that the real one lacks, and can choose the wrong order."], "structure": {"cell": {"a": 3.002, "b": 10.154, "c": 10.747}, "sites": [["Ti", "4a", 0, 0, 0], ["Ti", "4c", 0, 0.4283, 0.25], ["Ti", "8f", 0, 0.2671, 0.61], ["Co", "4c", 0, 0.1103, 0.25], ["N", "8f", 0, 0.3656, 0.0594]], "relaxed_in": "r²SCAN", "starting_structure": "a calculated one from the Alexandria database"}, "values": {"mean_charges_e": {"Ti": 1.42, "Co": -1.95, "N": -1.86}, "charges_of_unlike_sites_e": {"Ti1": 1.61, "Ti2": 1.14, "Ti3": 1.46}, "mean_basin_volumes_Å3": {"Ti": 9.8, "Co": 19.7, "N": 11.6}}, "ground_state": {"method": "r²SCAN", "program": "our DFT code", "energy_above_hull_meV_per_atom": 21, "magnetic_order": "antiferromagnetic"}, "run_times": {"this_property": ["Our DFT code, r²SCAN single point with Bader charges (28 atoms, 288 k-points, spin-polarised): 2.8 min on 16 vCPUs (AMD EPYC)."]}}